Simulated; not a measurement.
{"formula": "Cu2HgGeS4", "space_group": "I-42m", "property": "point defect", "of": {"defect": "Hg vacancy"}, "method": {"name": "HSE06 supercell at one k-point, with the atoms held where r²SCAN left them after a search in PBEsol, and corrected for its size", "program": "VASP 6.6.1, with our DFT code for the band gap and the permittivities, our DFT code for the step to the valence-band top, and pydefect 0.10.1 for the correction", "known_error": "This sort of defect wasn't checked systematically, but donors' levels deeper than 0.1 eV were 0.3 eV from measured ones on average, and anion vacancies' 0.5 eV. Any check of this hybrid's levels against measurement, here or in the notes, used r²SCAN's step from the supercell's highest filled level to the valence-band top. None was repeated with the hybrid's own step, which is used here. That step is calculated in our DFT code, and is taken to be the same in VASP."}, "notes": ["Charges from +2 to −2 were calculated, in a supercell of 48 atoms whose images lie 10.2 Å apart. There, at one mean-value k-point, away from Γ, VASP relaxed 19 defect structures with PBEsol, and then, with r²SCAN, the best at each charge that the defect held. A relaxation stops, often at its first step in the second functional, once it is predicted to gain under 4 meV more in the first or 8 meV in the second, and that gain is counted. One that runs out of steps may have up to 50 meV left. The size correction (after Kumagai and Oba) uses a static permittivity of 12.3 to 15.0 by axis, from our DFT code's perturbation theory with r²SCAN. That functional gives this crystal a direct gap of only 0.31 eV, so the permittivity is a rough one, from a coarse k-mesh that avoids the points of high symmetry.", "At a charge of 0 or above, the vacancy's holes can bond the anions around it in many ways. So further starting structures brought those anions together, or moved one towards the empty site. The most promising new structures, if any, were also relaxed in r²SCAN, and count where it finds them clearly lower. A still lower one isn't ruled out.", "The remaining notes are on the crystal's structure and ground state.", "r²SCAN puts Cu's and Ag's filled d levels too high, so such a compound's gap is typically 0.6 to 1.1 eV too narrow, and can close."], "caution": "Some of these results are doubtful; see the notes after them.", "values": {"host_band_gap_eV": 1.08, "stable_charges": [0, -1, -2], "further_charges_may_be_stable": true, "transition_levels": [{"charges": "0/-1", "above_valence_band_eV": null, "below_conduction_band_eV": null}, {"charges": "-1/-2", "above_valence_band_eV": null, "below_conduction_band_eV": null}]}, "structure": {"cell": {"a": 5.507, "c": 10.492}, "sites": [["Cu", "4d", 0, 0.5, 0.25], ["Hg", "2a", 0, 0, 0], ["Ge", "2b", 0, 0, 0.5], ["S", "8i", 0.2251, 0.2251, 0.365]], "relaxed_in": "r²SCAN", "starting_structure": "a measured one from the Crystallography Open Database"}, "ground_state": {"method": "r²SCAN", "program": "our DFT code", "energy_above_hull_meV_per_atom": 0, "magnetic_order": "none"}, "notes_on_the_results": {"notes": ["VASP then ran HSE06 on three of the defect's structures and on the perfect cell, with the atoms held. Those are the states that were stable in r²SCAN or might become so, and the hybrid hasn't tested any other charge. The valence-band top is the perfect cell's highest level, moved by HSE06's own step from its k-point to the true top, and the gap of 1.1 eV is HSE06's by our DFT code. These values leave out spin–orbit coupling, which narrows the ground state's gap by 0.03 eV. The step from the perfect cell's highest filled level to the valence-band top is 0.22 eV, by two HSE06 runs in our DFT code on r²SCAN's structures: the perfect supercell at its one k-point, and the crystal's own cell on a k-mesh. Having only one k-point shifts that level, usually downwards through the exact exchange, and counting the step from it cancels that error.", "A carrier is widely spread in the hybrid. In so small a cell its exchange with itself and the size correction then make its level too deep, so that isn't settled. In our tests such acceptors came out 0.15 to 0.35 eV deeper than measured.", "As the Fermi level rises through the gap, the defect's charge goes from 0 to −1, then −2. (0/−1) isn't settled: at a charge of 0, a further hole may well be held like the one before it, but this method can't show by how much. It isn't known whether the defect can turn positive.", "At a charge of −2, its 4 nearest S (at first 2.57 Å away) move about 0.15 Å inwards. At a charge of −1, with one unpaired electron, its 4 nearest S (at first 2.57 Å away) move about 0.15 Å inwards.", "At a charge of −1 a carrier has a wide orbital, which in so small a cell gains up to 0.14 eV too much by exchange with itself, so it may be bound that much less.", "These further numbers aren't settled. By HSE06's own states, at 0, −1 and −2, (0/−1) lies 0.28 eV inside the valence band. The energy of so spread a hole depends on the cell. At its one k-point, the perfect crystal's highest filled level lies 0.22 eV below the valence-band top, and the hole gains up to 0.14 eV by exchange with itself.", "The study in r²SCAN has these doubts, which the hybrid hasn't tested. With the Fermi level at the conduction-band bottom, Cu on Hg's site and a distant vacancy of Cu together cost 0.5 eV less, so there this vacancy may turn into such a pair.", "Separate calculations, on this crystal or similar ones, suggest that, at a charge of 0, −1 or −2, the vacancy may have a lower structure than this search found, in which an atom of another element has left its own site for the empty one. So the values that this is estimated to change most aren't given, and others may be off by some tenths of an eV. The other values and notes are for the structures that were found, which may persist behind a barrier that wasn't calculated."]}, "run_times": {"this_property": ["Our DFT code, HSE06 single point with band energies (8 atoms, 5×5×5 k-mesh, bands at 2 k-points): 45 s on 16 vCPUs (AMD EPYC).", "Our DFT code, r²SCAN single point with band energies (8 atoms, 147 k-points, bands at 4 k-points): 6 s on 4 vCPUs (AMD EPYC).", "Our DFT code, r²SCAN DFPT permittivity and Born charges with their ground state (8 atoms, 75 k-points): 5.3 min on 4 vCPUs (AMD EPYC).", "Our DFT code, r²SCAN DFPT Γ-point phonons with their ground state (8 atoms, 75 k-points): 6.4 min on 16 vCPUs (AMD EPYC).", "pydefect, finite-size charge corrections, 16 runs: 1 to 2 s each on 4 vCPUs, summing to 31 s.", "Our DFT code, HSE06 single point of the perfect supercell for the step to the valence-band top (48 atoms, 1 k-point): 60 s on 16 vCPUs (Intel Xeon).", "Our DFT code, HSE06 single point with band edges for the step to the valence-band top (8 atoms, 125 k-points): 37 s on 16 vCPUs (Intel Xeon).", "Its runs, timed or not, include those on the perfect crystal, and the semilocal search for the defect's structures."]}}